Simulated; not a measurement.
{"formula": "Fe2Te4O11", "space_group": "P2_1/c", "property": "altermagnetism and spin splitting", "method": {"name": "r²SCAN+U (U = 2.5 eV on Fe)", "program": "dft", "known_error": "Its classing of a given order agreed with a second analysis for all 137 antiferromagnets in our tests, so it is as sure as the calculated order and structure."}, "notes": ["In the calculated order, spins are opposed in all of the Fe1–Fe2 pairs at 3.42 Å and in none of the Fe1–Fe1 pairs at 4.60 Å. An element's sites are numbered as they come in the structure. The real crystal's pattern can be another.", "The values leave out spin–orbit coupling.", "The remaining notes are on the crystal's structure and ground state.", "In our tests on oxides, the gap in r²SCAN with a U missed measured ones by 0.5 eV on average, and was about as often too wide as too narrow.", "r²SCAN+U can choose the wrong magnetic order, or give one to a crystal that really has none."], "values": {"is_altermagnet": false, "largest_spin_moment_within_a_sphere_μB": 3.96, "best_other_order_less_best_altermagnet_meV_per_magnetic_atom": -5.5}, "structure": {"cell": {"a": 11.861, "b": 6.981, "c": 14.198, "beta": 123.17}, "sites": [["Fe", "4e", 0.1143, 0.2462, 0.3714], ["Fe", "4e", 0.285, 0.5451, 0.5986], ["Te", "4e", 0.0025, 0.2409, 0.523], ["Te", "4e", 0.2284, 0.7005, 0.3364], ["Te", "4e", 0.3753, 0.2048, 0.3653], ["Te", "4e", 0.3991, 0.1018, 0.6469], ["O", "4e", 0.0451, 0.7437, 0.2721], ["O", "4e", 0.0701, 0.0625, 0.4607], ["O", "4e", 0.0947, 0.0804, 0.9734], ["O", "4e", 0.164, 0.7231, 0.6134], ["O", "4e", 0.2063, 0.0756, 0.8228], ["O", "4e", 0.2431, 0.0653, 0.3722], ["O", "4e", 0.278, 0.7094, 0.4853], ["O", "4e", 0.2933, 0.1791, 0.2071], ["O", "4e", 0.3653, 0.1732, 0.0632], ["O", "4e", 0.4553, 0.6767, 0.7096], ["O", "4e", 0.4744, 0.5374, 0.8951]], "relaxed_in": "r²SCAN+U (U = 2.5 eV on Fe)", "starting_structure": "a measured one from the Crystallography Open Database"}, "ground_state": {"method": "r²SCAN+U", "program": "dft", "energy_above_hull_meV_per_atom": 0, "magnetic_order": "antiferromagnetic"}, "notes_on_the_results": {"notes": ["It isn't an altermagnet, since a translation takes one spin's atoms to the other's, which makes the two spins' bands the same at every k-point. Of the orders that were searched, the best altermagnet lies 5.5 meV per Fe higher. That compares the best order of each sort on the structure and k-points of the search's rougher runs, and so leaves out what each gains by relaxing."]}}